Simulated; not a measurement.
{"formula": "Dy5Si3B", "space_group": "P6_3/mcm", "property": "orbital make-up of the electronic states", "method": {"name": "r²SCAN, with Löwdin's projections of the states", "program": "our DFT code", "known_error": "In our tests on 61 crystals, our DFT code and VASP agreed within 0.05 eV on a centre and 1 point on a share nine times in ten, but another choice of orbitals often changes a share by 10 to 60% of itself, and typically moves a centre by 0.1 eV, or by 0.3 for an early metal's d and 0.7 for a metal's p."}, "notes": ["Our DFT code projects the states on free atoms' orbitals, made orthogonal by Löwdin's method, and our own script averages over energy, so counts and shares are approximate.", "A shell's centre is the mean energy of the middle 80% of its filled states, over all its element's atoms, and its marks are the means around their 10% and 90% points. Its count includes its share of the bonds, so a formally empty shell has one too.", "Energies are from the Fermi level, and states are counted down to −17 eV. A shell may have gaps between its marks, so its centre is a mean and needn't be a level. Weight in a distant band can pull a mark far out, and the centre too.", "Densities of states are of both spins, and are converged to about 5%, except beside narrow peaks and in dips. Those at the Fermi level are averaged over about 0.1 eV, so beside a steep edge they take in its tail.", "The rest of the states lies in shells that aren't named, such as most elements' outer s, or in no orbital, as between the atoms. Most metals' empty p shells aren't projected on, so their neighbours' counts and shares take in part of that weight.", "The d shell of Dy is wide enough to take in part of the neighbours' states, so its weight in the filled states and at the Fermi level can be too high.", "The remaining notes are on the crystal's structure and ground state.", "Dy is calculated as trivalent, with its 4f electrons held in the core, so their moment and levels are left out. Its PAW file is pslibrary's, regenerated with an added f projector that was set by agreement with VASP."], "values": {"filled_shells": {"Dy 5d": {"electrons_per_atom": 2.1, "centre_eV": -2.11, "lower_mark_eV": -6.5, "upper_mark_eV": -0.3}, "Si 3p": {"electrons_per_atom": 3.1, "centre_eV": -1.87, "lower_mark_eV": -3.4, "upper_mark_eV": -0.7}, "B 2p": {"electrons_per_atom": 2.3, "centre_eV": -1.29, "lower_mark_eV": -3.1, "upper_mark_eV": -0.2}}, "states_at_the_fermi_level_per_eV_per_atom": 0.74, "mean_states_per_eV_per_atom_in_ranges_from_the_fermi_level": {"−1.5 to 0 eV": 0.74, "−0.3 to 0 eV": 0.72, "0 to 0.3 eV": 0.64, "0 to 1.5 eV": 0.56}, "shares_at_the_fermi_level_percent": {"Dy 5d": 61, "Si 3p": 18, "B 2p": 16, "the rest": 4}, "states_at_the_fermi_level_per_eV_per_atom_of_its_element": {"Dy 5d": 0.82, "Si 3p": 0.41, "B 2p": 1.07}}, "structure": {"cell": {"a": 8.525, "c": 6.353}, "sites": [["Dy", "4d", "1/3", "2/3", 0], ["Dy", "6g", 0.239, 0, 0.25], ["Si", "6g", 0.6003, 0, 0.25], ["B", "2b", 0, 0, 0]], "relaxed_in": "r²SCAN", "starting_structure": "a calculated one from the Materials Project"}, "ground_state": {"method": "r²SCAN", "program": "our DFT code", "energy_above_hull_meV_per_atom": 163, "magnetic_order_without_4f_moments": "none"}, "notes_on_the_results": {"notes": ["Within 1.5 eV of the Fermi level the density of states, per eV and atom and averaged over about 0.1 eV, is highest (1.22) at −1.05 eV. It stays above half of that from −2.23 to −0.88 eV, which reaches beyond those 1.5 eV. Within 1.5 eV of the Fermi level it is lowest (0.36) at the upper end of that range."]}, "run_times": {"this_property": ["Our DFT code, r²SCAN single point with density of states (18 atoms, 150 k-points, 891-point k-mesh for the density of states): 23 s on 16 vCPUs (AMD EPYC)."]}}